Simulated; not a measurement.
{"formula": "Mg3ZnO4", "space_group": "P-43m", "property": "point defect", "of": {"defect": "O vacancy"}, "method": {"name": "HSE06 supercell at one k-point, with the atoms held where r²SCAN left them after a search in PBEsol, and corrected for its size", "program": "VASP 6.6.1, with our DFT code for the band gap and the permittivities, and pydefect 0.10.1 for the correction", "known_error": "Seven anion vacancies' levels were 0.5 eV from measured ones on average."}, "notes": ["Charges from +2 to 0 were calculated, in a supercell of 72 atoms whose images lie 10.2 Å apart. There, at one mean-value k-point, away from Γ, VASP relaxed six defect structures with PBEsol, and then, with r²SCAN, the best at each charge that the defect held. A relaxation stops, often at its first step in the second functional, once it is predicted to gain under 4 meV more in the first or 8 meV in the second, and that gain is counted. One that runs out of steps may have up to 50 meV left. The size correction (after Kumagai and Oba) uses a static permittivity of 6.3.", "The remaining notes are on the crystal's structure and ground state.", "The gap in r²SCAN is typically 20 to 30% too narrow, by our tests."], "caution": "Some of these results are doubtful; see the notes after them.", "structure": {"cell": {"a": 4.557}, "sites": [["Mg", "3c", 0, 0.5, 0.5], ["Zn", "1a", 0, 0, 0], ["O", "4e", 0.2518, 0.2518, 0.2518]], "relaxed_in": "r²SCAN", "starting_structure": "a calculated one from the Alexandria database"}, "values": {"host_band_gap_eV": 4.45, "stable_charges": [2, 1, 0], "further_charges_may_be_stable": true, "transition_levels": [{"charges": "+2/+1", "above_valence_band_eV": 2.08, "below_conduction_band_eV": 2.37}, {"charges": "+1/0", "above_valence_band_eV": 2.68, "below_conduction_band_eV": 1.77}]}, "ground_state": {"method": "r²SCAN", "program": "our DFT code", "energy_above_hull_meV_per_atom": 107, "magnetic_order": "none"}, "notes_on_the_results": {"notes": ["VASP then ran HSE06 on three of the defect's structures and on the perfect cell, with the atoms held. Those are the states that were stable in r²SCAN or might become so, and the hybrid hasn't tested any other charge. The valence-band top is the perfect cell's highest level, moved by r²SCAN's step from its k-point to the true top, and the gap of 4.5 eV is HSE06's by our DFT code.", "As the Fermi level rises through the gap, the defect's charge goes from +2 to +1, then 0. (+2/+1) lies 2.08 eV above the valence-band top and 2.37 eV below the conduction-band bottom. (+1/0) lies 2.68 eV above the valence-band top and 1.77 eV below the conduction-band bottom. No negative state was found to be stable in the gap.", "Counting from the valence-band top, the study from r²SCAN's energies, in the same gap, has (+2/+1) at 2.06 eV; (+1/0) at 2.71 eV.", "At a charge of +2, its 3 nearest Mg (at first 1.97 Å away) move about 0.4 Å outwards, and its nearest Zn (at first 1.99 Å away) moves about 0.45 Å outwards. At a charge of +1, with one unpaired electron and 39% of the atoms' spin on one Zn and three O, its 3 nearest Mg (at first 1.97 Å away) move about 0.15 Å outwards, and its nearest Zn (at first 1.99 Å away) moves about 0.15 Å outwards. At a charge of 0, its 3 nearest Mg (at first 1.97 Å away) move by under 0.05 Å on average, and its nearest Zn (at first 1.99 Å away) moves about 0.25 Å inwards.", "No run was made at a negative charge, since the search stops where PBEsol shows no level of the defect's own for more electrons, so such a state isn't ruled out.", "HSE06 often makes so wide a gap too narrow, by a few tenths of an eV or, in the widest, by over 2 eV, so levels may lie further from one edge or both than is given, and one just inside the true gap may be missed.", "The remaining notes are on the crystal's structure and ground state.", "Another structure of this formula, one from the Materials Project in space group Pm-3m, lies 85 meV per atom below the crystal."]}, "run_times": {"this_property": ["Our DFT code, r²SCAN single point (8 atoms, 5×5×5 k-mesh): 5 s on 4 vCPUs (AMD EPYC).", "Our DFT code, HSE06 single point with band energies (8 atoms, 54 k-points, bands at 1 k-point): 9 s on 16 vCPUs (AMD EPYC).", "Our DFT code, r²SCAN single point with band energies (8 atoms, 256 k-points, bands at 4 k-points): 7 s on 4 vCPUs (AMD EPYC).", "Our DFT code, r²SCAN DFPT Γ-point phonons, permittivity and Born charges with their ground state (8 atoms, 5×5×5 k-mesh, further k-points of its own for the field's response): 24 s on 4 vCPUs (AMD EPYC).", "pydefect, finite-size charge corrections, 8 runs: 2 to 3 s each on 4 vCPUs (AMD EPYC), summing to 21 s.", "Its runs, timed or not, include those on the perfect crystal, and the semilocal search for the defect's structures."]}}